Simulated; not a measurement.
{"series": "Loss of L from SiCl4L as a neutral molecule, in the gas", "what_changes": "the ligand L", "about": "These values are gathered from the members' own records, and the series may have further members that aren't given here. A pair of members is compared in the methods that have both. The methods disagree on it if two put it in opposite orders, each by more than any stated margin, and it's otherwise too close to tell if one is within that margin. Signs are counted likewise. A percentage is null where the mean size is within the margin. Agreement between methods doesn't show that they're right.", "quantities": [{"quantity": "the reaction's enthalpy at 298 K, in kJ/mol", "methods_and_checks": ["Single points, in Gaussian bases, on PBE0-D3(BJ) structures, with shared vibrational and spin–orbit terms. CCSD(T) is in a triple-zeta basis, with MP2's correction to quadruple zeta. A member may never have been made. The check that follows covers only the members that are marked as within it. On 25 measured binding enthalpies of neutral ligands (mostly CO on transition metals, and amines and ethers on group 13), ωB97M-V is off by a mean of 13 kJ/mol (12%), and misses the marks that were set beforehand."], "members": [{"member": "SiCl4(C2H4) (L = C2H4, ethylene)", "note": "In the lowest form found, C2H4 is only loosely held, over 1.3 times the sum of the covalent radii from the centre.", "ωB97M-V": 4.3, "PBE0-D3(BJ)": 5.0, "r²SCAN-D4": 3.8, "ωB97M(2)": 3.3, "CCSD(T)": 3.6}, {"member": "SiCl4(CO) (L = CO, carbonyl)", "note": "In the lowest form found, CO is only loosely held, over 1.3 times the sum of the covalent radii from the centre.", "ωB97M-V": 1.6, "PBE0-D3(BJ)": 2.4, "r²SCAN-D4": 0.4, "ωB97M(2)": 1.0, "CCSD(T)": 0.8}, {"member": "SiCl4(PH3) (L = PH3, phosphine)", "note": "In the lowest form found, PH3 is only loosely held, over 1.3 times the sum of the covalent radii from the centre.", "ωB97M-V": 3.1, "PBE0-D3(BJ)": 4.0, "r²SCAN-D4": 1.9, "ωB97M(2)": 1.8, "CCSD(T)": 1.9}, {"member": "SiCl4(PMe3) (L = PMe3, trimethylphosphine)", "ωB97M-V": 13.6, "PBE0-D3(BJ)": 31.8, "r²SCAN-D4": 22.7, "ωB97M(2)": 10.7, "CCSD(T)": 8.3}, {"member": "SiCl4(AsH3) (L = AsH3, arsine)", "note": "In the lowest form found, AsH3 is only loosely held, over 1.3 times the sum of the covalent radii from the centre.", "ωB97M-V": 3.1, "PBE0-D3(BJ)": 4.3, "r²SCAN-D4": 1.8, "ωB97M(2)": 2.2, "CCSD(T)": 2.6}, {"member": "SiCl4(NH2Me) (L = NH2Me, methylamine)", "ωB97M-V": 23.3, "PBE0-D3(BJ)": 26.4, "r²SCAN-D4": 22.9, "ωB97M(2)": 22.4, "CCSD(T)": 20.8}, {"member": "SiCl4(NHMe2) (L = NHMe2, dimethylamine)", "ωB97M-V": 19.8, "PBE0-D3(BJ)": 20.6, "r²SCAN-D4": 16.8, "ωB97M(2)": 19.9, "CCSD(T)": 19.5}, {"member": "SiCl4(NMe3) (L = NMe3, trimethylamine)", "note": "In the lowest form found, NMe3 is only loosely held, over 1.3 times the sum of the covalent radii from the centre.", "ωB97M-V": 20.1, "PBE0-D3(BJ)": 17.6, "r²SCAN-D4": 16.3, "ωB97M(2)": 18.5, "CCSD(T)": 18.4}, {"member": "SiCl4(py) (L = py, pyridine)", "note": "In the lowest form found, py is only loosely held, over 1.3 times the sum of the covalent radii from the centre.", "ωB97M-V": 13.1, "PBE0-D3(BJ)": 12.3, "r²SCAN-D4": 11.0, "ωB97M(2)": 12.6, "CCSD(T)": 12.0}, {"member": "SiCl4(NCMe) (L = NCMe, acetonitrile)", "note": "In the lowest form found, NCMe is only loosely held, over 1.3 times the sum of the covalent radii from the centre.", "ωB97M-V": 7.0, "PBE0-D3(BJ)": 7.3, "r²SCAN-D4": 6.3, "ωB97M(2)": 6.1, "CCSD(T)": 6.3}, {"member": "SiCl4(OH2) (L = OH2, aqua)", "note": "In the lowest form found, OH2 is only loosely held, over 1.3 times the sum of the covalent radii from the centre.", "ωB97M-V": 3.7, "PBE0-D3(BJ)": 3.4, "r²SCAN-D4": 4.0, "ωB97M(2)": 2.8, "CCSD(T)": 2.1}, {"member": "SiCl4(thf) (L = thf, tetrahydrofuran)", "note": "In the lowest form found, thf is only loosely held, over 1.3 times the sum of the covalent radii from the centre.", "ωB97M-V": 15.7, "PBE0-D3(BJ)": 12.9, "r²SCAN-D4": 13.4, "ωB97M(2)": 14.9, "CCSD(T)": 14.7}, {"member": "SiCl4(SMe2) (L = SMe2, dimethyl sulfide)", "note": "In the lowest form found, SMe2 is only loosely held, over 1.3 times the sum of the covalent radii from the centre.", "ωB97M-V": 11.6, "PBE0-D3(BJ)": 11.9, "r²SCAN-D4": 9.2, "ωB97M(2)": 9.8, "CCSD(T)": 9.8}], "agreement": {"margin": 4.0, "all methods": {"on_each_member's_sign": {"agree": 8, "disagree": 0, "too_close_to_tell": 5}, "on_each_pair's_order": {"agree": 48, "disagree": 4, "too_close_to_tell": 26}}, "PBE0-D3(BJ) against ωB97M-V": {"on_each_member's_sign": {"agree": 9, "disagree": 0, "too_close_to_tell": 4}, "on_each_pair's_order": {"agree": 52, "disagree": 3, "too_close_to_tell": 23}, "mean_difference": 1.53, "mean_absolute_difference_as_percent_of_the_mean_size": 23.4, "mean_absolute_difference_in_changes_between_members_as_percent_of_their_mean_size": 48.8}, "r²SCAN-D4 against ωB97M-V": {"on_each_member's_sign": {"agree": 8, "disagree": 0, "too_close_to_tell": 5}, "on_each_pair's_order": {"agree": 50, "disagree": 2, "too_close_to_tell": 26}, "mean_difference": -0.731, "mean_absolute_difference_as_percent_of_the_mean_size": 20.2, "mean_absolute_difference_in_changes_between_members_as_percent_of_their_mean_size": 32.2}, "ωB97M(2) against ωB97M-V": {"on_each_member's_sign": {"agree": 8, "disagree": 0, "too_close_to_tell": 5}, "on_each_pair's_order": {"agree": 54, "disagree": 0, "too_close_to_tell": 24}, "mean_difference": -1.08, "mean_absolute_difference_as_percent_of_the_mean_size": 10.1, "mean_absolute_difference_in_changes_between_members_as_percent_of_their_mean_size": 8.8}, "CCSD(T) against ωB97M-V": {"on_each_member's_sign": {"agree": 8, "disagree": 0, "too_close_to_tell": 5}, "on_each_pair's_order": {"agree": 53, "disagree": 0, "too_close_to_tell": 25}, "mean_difference": -1.48, "mean_absolute_difference_as_percent_of_the_mean_size": 13.7, "mean_absolute_difference_in_changes_between_members_as_percent_of_their_mean_size": 14.4}}}, {"quantity": "the length of the bond that breaks, in Å", "methods_and_checks": ["Relaxed in PBE0-D3(BJ), in the DFT code. On 33 measured gas-phase bond lengths, PBE0-D3(BJ) is off by a mean of 0.009 Å (0.5%), and passes the marks that were set beforehand."], "members": [{"member": "SiCl4(PMe3) (L = PMe3, trimethylphosphine)", "PBE0-D3(BJ)": 2.394}, {"member": "SiCl4(NH2Me) (L = NH2Me, methylamine)", "PBE0-D3(BJ)": 2.067}, {"member": "SiCl4(NHMe2) (L = NHMe2, dimethylamine)", "PBE0-D3(BJ)": 2.128}]}]}